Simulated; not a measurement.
{"material": "amorphous SiO₂/largely crystalline HfO₂ with an oxide layer of 50% La and 50% Pr", "family": "dipole layers between amorphous silica and largely crystalline hafnia", "design": {"dopant": "Pr", "codopant": "La", "share": 50}, "added_cations_1e14_per_cm2": {"La": 3.63, "Pr": 3.63}, "method": "Learned potentials made this structure. NEP89 quenched the two films, and PET-MAD relaxed them, and then, with every mass set to 25 u, melted the middle of the stack at 5000 K, held it at 3200 K for 4.5 ps, cooled it to 1400 K in 9 ps and then to 100 K, and relaxed it. r²SCAN in our DFT code at 500 eV (PAW, Γ point, dipole correction) then relaxed it for up to 12 steps, towards 0.12 eV/Å. Atoms tagged 0 stayed where the potentials put them, and those tagged 2 moved as one body. The undoped stacks' and crystalline oxides' values were calculated beforehand in our DFT code, with the same PAW files. A threshold shift is the vacuum step of a blank, which is the same stack with a layer of HfO₂, less this stack's. The learned potential is poor for open 4f shells, so it melted La in place of Pr, and only the DFT relaxation tells the two apart. There Pr is trivalent, with its 4f electrons held in the core, so their levels are left out of the gap.", "check_against_measurements": "This method missed its check: for six elements, differences between mean shifts were 0.32 V off, where 0.25 was allowed and predicting no change gives 0.44. That supports a large change's direction, and not its size. The other quantities are unchecked. No measured shift was compared for Pr.", "limits": "There is no silicon channel, gate metal or fixed charge, and the layer was put at the interface by hand. The potentials have no explicit long-range electrostatics. PET-MAD's energies favour large dipoles more than r²SCAN's do, so it probably exaggerates differences between layers. The slab's free faces can set its gap. The melt's height is fixed by an assumed volume for each oxide, which the added thickness mostly repeats.", "note": "This is one small glass. Its step scatters from glass to glass by 0.6 to 1.2 V, depending on the layer, so only the mean of many is a prediction. A state's shares are as our DFT code divides it among the atoms, and another division would give other shares.", "caution": "Some of these results are doubtful; see the notes after them.", "zero_of_the_shifts": "The blank only adds HfO₂ to HfO₂, which should shift nothing, yet its vacuum step lies 0.26 ± 0.05 V from that of the stack with no layer, for an unknown cause. So the zero of these shifts is unsure by about that much, and those from the blank were mostly more negative than the measured ones.", "threshold_shift_of_all_cells_V": {"mean": -0.665, "standard_error": 0.074, "cells": 126, "mean_from_the_stack_with_no_layer": -0.4}, "r2SCAN": {"vacuum_step_hafnia_less_silica_eV": -0.502, "slab_gap_eV": 4.3, "highest_filled_state_shares": {"O": 0.95, "Si": 0.01, "Hf": 0.02, "La": 0.01, "Pr": 0.01}, "lowest_empty_state_shares": {"O": 0.53, "Si": 0.08, "Hf": 0.01, "La": 0.07, "Pr": 0.32}, "threshold_shift_V": -0.864, "largest_force_left_eV_per_angstrom": 0.075, "dopants": {"La": {"effective_coordination_number": 5.05, "oxygen_bond_angstrom": 2.42, "share_of_its_oxygens_on_Si": 0.68, "share_of_its_oxygens_on_Hf": 0.37}, "Pr": {"effective_coordination_number": 5.45, "oxygen_bond_angstrom": 2.403, "share_of_its_oxygens_on_Si": 0.53, "share_of_its_oxygens_on_Hf": 0.53}}, "Si_O_Si_bridges": 40, "oxygens_on_one_Si": 17, "O_O_bonds": 0}, "structure_from_the_learned_potentials": {"cell_angstrom": [10.5, 10.5, 30.0], "elements": "O O O O O Si Si O Si Si Si Si O O O O O O Si O O O Si O Si Si O Si Si O O O O O O Si O O O O Si O O O O Si Si Si O O O Si Si Si O O O O O O O Si O O O Si O O Si Si O O Hf O O O Hf Hf O O O O Hf O O Hf O O Hf O Hf O O O Hf O O O O O Hf Hf O O O O O O O Hf O O O O O O O Hf Hf Hf Hf O O O O O Hf O O Hf Hf O O Hf Hf O O Hf Hf O Hf Hf O O O O O O La O Pr Pr O La O O La La O Pr O O Pr O", "tags": "00011101110100101100001110110011101000110001010010101100001001111000111112211211212111211122221112222112222221121112112221112222221211211211122111111111111111111111", "positions_angstrom": [[0.65, 7.372, 8.896], [7.923, 1.244, 9.125], [8.606, 9.774, 6.112], [4.643, 2.844, 13.352], [6.83, 9.644, 12.524], [7.445, 7.047, 10.308], [7.054, 9.508, 6.554], [9.995, 2.29, 13.855], [8.659, 2.668, 9.382], [5.139, 6.28, 14.512], [3.577, 5.791, 7.487], [5.682, 8.484, 12.41], [9.646, 9.429, 8.42], [1.666, 3.479, 5.56], [8.691, 8.119, 10.338], [0.365, 2.667, 7.658], [2.393, 4.387, 13.349], [1.876, 5.637, 11.244], [6.63, 6.561, 7.29], [2.725, 1.775, 7.181], [2.504, 6.864, 6.888], [7.392, 6.573, 8.734], [3.909, 4.17, 12.768], [1.771, 1.144, 11.609], [9.568, 3.779, 14.342], [6.426, 0.661, 8.862], [5.711, 0.607, 10.269], [8.687, 4.559, 11.781], [10.016, 9.482, 6.851], [9.395, 3.806, 5.787], [10.04, 1.998, 10.093], [7.917, 5.866, 11.292], [4.999, 10.493, 15.577], [0.58, 0.2, 6.668], [8.893, 3.76, 15.806], [1.262, 1.297, 7.671], [8.175, 3.65, 8.1], [7.003, 2.709, 5.861], [8.154, 3.416, 10.74], [4.18, 9.08, 12.234], [0.353, 3.848, 6.511], [1.536, 0.612, 9.1], [5.041, 6.431, 7.579], [2.885, 1.113, 16.76], [3.737, 4.37, 6.741], [1.13, 5.394, 12.761], [5.783, 1.675, 6.17], [3.136, 2.977, 6.176], [10.272, 4.74, 11.919], [4.432, 2.27, 5.443], [6.68, 4.039, 20.591], [7.929, 3.869, 6.514], [2.597, 4.6, 10.269], [1.177, 1.758, 10.277], [6.676, 9.743, 8.127], [6.801, 7.912, 6.385], [5.627, 1.62, 7.804], [6.175, 0.134, 5.728], [6.132, 7.658, 11.015], [0.434, 5.36, 7.128], [0.163, 8.031, 6.435], [10.184, 8.477, 9.642], [0.266, 9.236, 10.931], [8.269, 4.139, 13.321], [5.766, 7.633, 13.821], [0.928, 6.899, 7.341], [2.892, 5.455, 8.918], [7.207, 5.324, 6.403], [3.403, 0.174, 15.501], [9.604, 0.923, 14.698], [1.808, 3.218, 9.891], [3.879, 3.992, 11.125], [6.612, 2.627, 19.027], [1.462, 0.136, 22.544], [10.206, 8.241, 24.554], [6.69, 6.535, 20.885], [6.505, 7.749, 19.184], [3.209, 1.553, 23.028], [8.284, 1.242, 18.759], [10.251, 1.247, 20.963], [6.71, 0.183, 24.499], [2.988, 3.938, 20.34], [10.207, 6.801, 23.031], [1.734, 9.032, 18.757], [2.976, 0.509, 13.978], [8.435, 5.233, 20.351], [4.957, 7.916, 22.74], [4.855, 3.704, 18.755], [1.383, 10.451, 20.435], [10.237, 4.114, 20.061], [4.958, 9.389, 24.129], [8.469, 5.387, 22.545], [3.208, 0.183, 24.5], [8.455, 7.913, 22.743], [1.145, 10.249, 17.139], [1.275, 1.133, 18.755], [3.162, 1.289, 20.671], [6.704, 8.242, 24.557], [4.958, 2.667, 22.737], [6.71, 5.432, 24.5], [4.958, 4.138, 24.128], [1.389, 5.182, 20.451], [10.35, 6.279, 17.142], [10.211, 5.432, 24.504], [3.208, 5.434, 24.502], [3.209, 8.243, 24.555], [8.469, 0.136, 22.545], [1.46, 5.386, 22.545], [10.21, 0.181, 24.502], [10.418, 7.66, 18.755], [8.07, 4.202, 18.517], [8.459, 2.664, 22.742], [3.222, 6.474, 20.97], [6.928, 9.391, 20.244], [8.462, 6.838, 19.027], [1.458, 7.914, 22.744], [1.722, 6.488, 18.874], [4.863, 5.011, 20.394], [3.207, 6.804, 23.029], [6.706, 6.803, 23.031], [1.459, 9.388, 24.13], [4.838, 9.02, 18.907], [4.864, 6.474, 18.982], [1.88, 3.679, 17.757], [4.963, 0.14, 22.544], [10.21, 2.992, 24.552], [8.459, 9.387, 24.13], [6.707, 2.993, 24.553], [1.461, 2.664, 22.74], [1.461, 4.138, 24.129], [8.554, 0.168, 20.446], [3.211, 2.992, 24.554], [5.0, 1.192, 18.818], [3.192, 2.449, 18.778], [6.708, 1.554, 23.029], [10.063, 9.321, 20.117], [6.665, 1.346, 20.868], [8.462, 4.138, 24.129], [3.276, 7.823, 19.452], [3.173, 9.268, 20.836], [4.945, 10.479, 20.4], [10.21, 1.551, 23.028], [4.96, 5.389, 22.543], [10.284, 6.564, 20.846], [3.818, 6.39, 15.423], [10.038, 10.222, 13.676], [0.245, 4.869, 14.341], [2.331, 9.371, 15.757], [1.856, 5.537, 16.203], [6.292, 5.428, 15.314], [6.481, 3.021, 14.959], [8.123, 6.025, 16.709], [10.371, 1.021, 16.136], [6.834, 10.384, 16.784], [6.977, 8.06, 17.272], [6.552, 2.307, 16.983], [4.143, 0.969, 11.945], [1.706, 9.106, 13.024], [4.841, 5.416, 13.144], [8.707, 10.413, 11.717], [10.07, 9.01, 17.328], [1.217, 6.918, 13.343], [10.049, 2.864, 18.008], [7.988, 0.927, 14.889]]}, "structure_after_r2SCAN": {"cell_angstrom": [10.5, 10.5, 30.0], "elements": "O O O O O Si Si O Si Si Si Si O O O O O O Si O O O Si O Si Si O Si Si O O O O O O Si O O O O Si O O O O Si Si Si O O O Si Si Si O O O O O O O Si O O O Si O O Si Si O O Hf O O O Hf Hf O O O O Hf O O Hf O O Hf O Hf O O O Hf O O O O O Hf Hf O O O O O O O Hf O O O O O O O Hf Hf Hf Hf O O O O O Hf O O Hf Hf O O Hf Hf O O Hf Hf O Hf Hf O O O O O O La O Pr Pr O La O O La La O Pr O O Pr O", "tags": "00011101110100101100001110110011101000110001010010101100001001111000111112211211212111211122221112222112222221121112112221112222221211211211122111111111111111111111", "positions_angstrom": [[0.65, 7.372, 8.896], [7.923, 1.244, 9.125], [8.606, 9.774, 6.112], [4.618, 2.96, 13.319], [6.785, 9.706, 12.477], [7.401, 7.091, 10.285], [7.054, 9.508, 6.554], [10.157, 2.409, 13.646], [8.655, 2.669, 9.37], [5.075, 6.33, 14.331], [3.577, 5.791, 7.487], [5.645, 8.567, 12.313], [9.646, 9.429, 8.42], [1.666, 3.479, 5.56], [8.684, 8.12, 10.324], [0.365, 2.667, 7.658], [2.326, 4.413, 13.288], [1.891, 5.658, 11.192], [6.63, 6.561, 7.29], [2.725, 1.775, 7.181], [2.504, 6.864, 6.888], [7.392, 6.573, 8.734], [3.838, 4.237, 12.694], [1.772, 1.173, 11.583], [9.588, 3.823, 14.194], [6.426, 0.661, 8.862], [5.728, 0.62, 10.266], [8.655, 4.628, 11.69], [10.016, 9.482, 6.851], [9.395, 3.806, 5.787], [10.012, 1.974, 10.098], [7.795, 5.906, 11.292], [4.993, 10.45, 15.46], [0.58, 0.2, 6.668], [8.91, 3.749, 15.649], [1.262, 1.297, 7.671], [8.175, 3.65, 8.1], [7.003, 2.709, 5.861], [8.135, 3.458, 10.684], [4.146, 9.16, 12.123], [0.353, 3.848, 6.511], [1.536, 0.612, 9.1], [5.041, 6.431, 7.579], [2.829, 1.155, 16.594], [3.737, 4.37, 6.741], [1.094, 5.46, 12.675], [5.783, 1.675, 6.17], [3.136, 2.977, 6.176], [10.227, 4.886, 11.764], [4.432, 2.27, 5.443], [6.503, 4.023, 20.262], [7.929, 3.869, 6.514], [2.558, 4.581, 10.231], [1.152, 1.765, 10.265], [6.676, 9.743, 8.127], [6.801, 7.912, 6.385], [5.627, 1.62, 7.804], [6.175, 0.134, 5.728], [6.082, 7.754, 10.907], [0.434, 5.36, 7.128], [0.163, 8.031, 6.435], [10.181, 8.47, 9.632], [0.267, 9.248, 10.892], [8.267, 4.148, 13.214], [5.743, 7.681, 13.692], [0.928, 6.899, 7.341], [2.892, 5.455, 8.918], [7.207, 5.324, 6.403], [3.413, 0.2, 15.385], [9.641, 1.05, 14.41], [1.727, 3.237, 9.84], [3.816, 3.915, 11.071], [6.428, 2.591, 18.706], [1.271, 0.123, 22.196], [10.015, 8.228, 24.206], [6.496, 6.533, 20.529], [6.308, 7.74, 18.814], [3.018, 1.539, 22.68], [8.15, 1.213, 18.439], [10.068, 1.247, 20.618], [6.52, 0.169, 24.151], [2.838, 3.936, 20.047], [10.016, 6.788, 22.683], [1.548, 9.028, 18.449], [3.005, 0.597, 13.875], [8.251, 5.226, 20.027], [4.767, 7.902, 22.392], [4.686, 3.701, 18.41], [1.2, 10.435, 20.124], [10.044, 4.113, 19.775], [4.768, 9.376, 23.781], [8.279, 5.374, 22.197], [3.018, 0.17, 24.152], [8.264, 7.9, 22.395], [1.007, 10.279, 16.876], [1.086, 1.131, 18.456], [2.967, 1.273, 20.35], [6.514, 8.228, 24.209], [4.767, 2.654, 22.389], [6.519, 5.418, 24.152], [4.768, 4.125, 23.78], [1.223, 5.159, 20.1], [10.214, 6.477, 16.758], [10.02, 5.419, 24.156], [3.018, 5.42, 24.154], [3.018, 8.23, 24.207], [8.279, 0.122, 22.197], [1.27, 5.372, 22.197], [10.02, 0.168, 24.154], [10.234, 7.691, 18.44], [7.897, 4.214, 18.195], [8.268, 2.651, 22.394], [3.034, 6.462, 20.627], [6.771, 9.38, 19.848], [8.294, 6.836, 18.708], [1.267, 7.901, 22.396], [1.545, 6.488, 18.534], [4.693, 5.004, 20.053], [3.016, 6.79, 22.681], [6.515, 6.789, 22.683], [1.268, 9.375, 23.782], [4.654, 9.002, 18.594], [4.674, 6.458, 18.633], [1.669, 3.709, 17.53], [4.772, 0.126, 22.196], [10.02, 2.978, 24.204], [8.268, 9.374, 23.782], [6.516, 2.98, 24.205], [1.271, 2.651, 22.392], [1.27, 4.124, 23.781], [8.387, 0.139, 20.122], [3.02, 2.979, 24.206], [4.822, 1.208, 18.547], [3.028, 2.428, 18.484], [6.517, 1.541, 22.681], [9.896, 9.302, 19.848], [6.502, 1.321, 20.534], [8.271, 4.124, 23.781], [3.098, 7.819, 19.132], [2.993, 9.249, 20.518], [4.781, 10.456, 20.062], [10.019, 1.538, 22.68], [4.769, 5.375, 22.195], [10.125, 6.565, 20.495], [3.785, 6.464, 15.272], [10.086, 10.291, 13.492], [0.178, 4.984, 14.182], [2.297, 9.418, 15.571], [1.791, 5.607, 16.021], [6.224, 5.402, 15.044], [6.502, 3.061, 14.708], [8.017, 5.969, 16.488], [10.258, 1.096, 15.907], [7.011, 10.342, 16.401], [6.857, 8.037, 16.926], [6.487, 2.209, 16.7], [4.131, 1.073, 11.893], [1.756, 9.148, 12.94], [4.695, 5.56, 12.926], [8.685, 10.398, 11.606], [9.847, 9.169, 17.095], [1.225, 6.976, 13.251], [9.88, 2.824, 17.777], [8.012, 1.098, 14.416]]}, "notes_on_the_results": {"known_limit": "Where our DFT code holds a lanthanide's 4f shell in the core, it uses pslibrary's PAW files with an added f projector. That projector was set by agreement with VASP, so a repeat in VASP isn't wholly independent. "}, "run_times": ["melt and quench of 2 cells with the learned potential PET-MAD, 64 runs (164 atoms): 2,612 to 6,873 s each on 4 vCPUs (AMD EPYC, Intel Xeon).", "r²SCAN relaxation in our DFT code, 126 runs (164 atoms): 172 to 1,145 s each on 16 vCPUs (AMD EPYC, Intel Xeon).", "HSE06 single point in our DFT code, 4 runs (164 atoms): 485 to 807 s each on 16 vCPUs (AMD EPYC, Intel Xeon)."]}